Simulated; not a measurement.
{"formula": "Rb5H4At", "space_group": "C2/m", "property": "refractive index and optical absorption", "method": {"name": "r²SCAN+rVV10 by independent particles, moved to HSE06's gap, without excitons, local fields, phonons or spin–orbit coupling", "program": "dft", "known_error": "In our tests on 54 crystals with direct gaps over 1.2 eV, it missed the refractive index measured below the gap by 3% on average, while Abbe numbers were about a quarter too high, and absorption near the edge was often only half the measured."}, "notes": ["If p, d or f levels of At form a band edge, spin–orbit coupling mixes them, which can brighten a weak or forbidden transition, though not one that parity forbids, and can shrink the spread between polarisations.", "The onsets rest on HSE06's gap, which is too narrow in such halides, and leave out excitons, which lower a real edge and so take back part of that error. In our tests on five, that gap lay from 1.5 eV under the measured edge of absorption to 0.3 above it.", "The remaining notes are on the crystal's structure and ground state.", "Nearly all the compounds of At from which the hull is built are copies of like elements' compounds, so a missing competing phase is likelier than usual.", "Spin–orbit coupling, left out unless a result names it, is strong in At. In our r²SCAN tests it raised four astatides' formation energies by 0.2 eV per At atom, lowered KAtF₄'s by as much, and narrowed the astatides' gaps by up to 0.9 eV.", "The gap in r²SCAN+rVV10 is typically 20 to 30% too narrow, by our tests.", "With spin–orbit coupling a gap in r²SCAN+rVV10 is usually too narrow, so it needn't be nearer the real one than the gap without."], "caution": "Some of these results are doubtful; see the notes after them.", "values": {"refractive_index_at_long_wavelengths": 1.66, "electronic_permittivity": 2.77, "refractive_index_at_589_nm": 1.72, "refractive_index_at_589_nm_by_polarisation": {"along b": 1.7, "nearly perpendicular to the bc plane": 1.71, "at 4° from c": 1.73}, "birefringence_at_long_wavelengths": 0.024, "birefringence_at_589_nm": 0.029, "abbe_number": 17, "onset_of_direct_absorption_at_1_per_μm_eV": 4.11, "onset_above_band_gap_eV": 0.2, "onset_of_direct_absorption_at_10_per_μm_eV": 4.32, "direct_absorption_at_589_nm_per_μm": 0, "efficiency_of_an_ideal_solar_cell_0.5_μm_thick_by_direct_absorption_percent": 0.0}, "structure": {"cell": {"a": 13.941, "b": 4.402, "c": 11.823, "beta": 116.61}, "sites": [["Rb", "2a", 0, 0, 0], ["Rb", "4i", 0.2088, 0, 0.8322], ["Rb", "4i", 0.3922, 0, 0.664], ["H", "4i", 0.1828, 0, 0.2431], ["H", "4i", 0.4014, 0, 0.0917], ["At", "2c", 0, 0, 0.5]], "relaxed_in": "r²SCAN+rVV10", "starting_structure": "a guess, made by putting other elements into another crystal's structure, with its cell estimated from like compounds, by learned potentials and a fit to DFT's volumes"}, "ground_state": {"method": "r²SCAN+rVV10", "program": "dft", "energy_above_hull_meV_per_atom": 47, "magnetic_order": "none"}, "notes_on_the_results": {"notes": ["Every transition is moved up by 0.61 eV, which makes the least direct gap 3.91 eV, as in HSE06. That is also its band gap.", "The transition across r²SCAN+rVV10's least direct gap, at Γ, is weak: its Kane energy 2|p|²/m is 0.30 eV, as a mean over polarisations. The first transition at that point whose mean Kane energy is 1 eV or more lies 0.45 eV higher.", "Some polarisation reaches 1 per μm at 3.95 eV, and at 4.24 eV all of them do, a spread of 0.28 eV. The first polarisation lies at 20° from c and the last at 42° from a, 85° apart.", "Up to 11 eV, the mean ε₂, smoothed by 0.1 eV, has peaks of 2.5 at 4.6 eV, 2.9 at 6.0 eV and 2.6 at 8.0 eV.", "Spin–orbit coupling, which is left out, narrows the least direct gap by 0.21 eV, and may move the onsets by as much."]}, "run_times": {"this_property": ["HSE06 single point with band energies (10 atoms, 24 k-points, bands at 4 k-points): 20 s on 16 vCPUs (Intel Xeon).", "r²SCAN+rVV10 single point with independent-particle optics, 2 runs (10 atoms, 54 k-points): 54 s (1 k-point for the optics, 24 empty bands) and 8.7 min (57 empty bands, k·p interpolation between the k-points) on 4 vCPUs (Intel Xeon).", "Together these used 44 vCPU-minutes."]}}